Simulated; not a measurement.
{"formula": "ScPSe2S2", "space_group": "P-1", "property": "band gap under pressure", "method": {"name": "r²SCAN+rVV10, from cells of slightly less and more volume with the shape and atoms relaxed, at 0 K", "program": "dft", "known_error": "In our tests of r²SCAN on nine mostly stiff crystals without moments, the gap's dE/d ln V was on average 1.0 eV from the measured one and its dE/dP 7 meV per GPa, though a soft crystal's error per GPa can be many times that."}, "notes": ["Its molecules, chains or layers are only weakly bound to one another, so the modulus, and any slope per GPa, is rough.", "The remaining notes are on the crystal's structure and ground state.", "The gap in r²SCAN+rVV10 is typically 20 to 30% too narrow, by our tests."], "structure": {"cell": {"a": 6.437, "b": 6.606, "c": 6.938, "alpha": 84.02, "beta": 88.75, "gamma": 78.58}, "sites": [["Sc", "2i", 0.2077, 0.1918, 0.0655], ["P", "2i", 0.3136, 0.7714, 0.8152], ["Se", "2i", 0.0689, 0.0559, 0.7385], ["Se", "2i", 0.4102, 0.2715, 0.3719], ["S", "2i", 0.1261, 0.5531, 0.8098], ["S", "2i", 0.4148, 0.7874, 0.0916]], "relaxed_in": "r²SCAN+rVV10", "starting_structure": "a calculated one from the Open Quantum Materials Database"}, "values": {"gap_slope_with_pressure_meV_per_GPa": -152, "gap_slope_with_log_volume_eV": 2.74, "least_direct_gap_slope_with_log_volume_eV": 3.31, "hydrostatic_bulk_modulus_GPa": 18.0}, "ground_state": {"method": "r²SCAN+rVV10", "program": "dft", "energy_above_hull_meV_per_atom": 5, "band_gap_eV": 1.6, "magnetic_order": "none"}, "notes_on_the_results": {"notes": ["With 2% less and more volume (steps of 0.02 in ln V), and the shape and atoms relaxed, the pressure changes by +0.39 and −0.33 GPa, which is a bulk modulus of 18.0 GPa. Each 1% of volume changes a by 0.13%, b by 0.22% and c by 0.62%, and the angles too.", "The r²SCAN+rVV10 gap changes by −55 meV when squeezed and by +54 meV when stretched, so dE/d ln V is 2.74 eV and dE/dP is −152.3 meV per GPa.", "The least direct gap changes by −68 meV when squeezed and by +64 meV when stretched, so its dE/d ln V is 3.31 eV and its dE/dP is −184.3 meV per GPa."]}, "run_times": {"this_property": ["r²SCAN+rVV10 relaxation in a fixed cell, 11 runs (12 atoms, 144 k-points): from 13 s (1 step) to 46 s (6 steps) on 16 vCPUs (AMD EPYC), summing to 5.2 min.", "r²SCAN+rVV10 single point with band energies, 3 runs (12 atoms, 36 k-points): from 8 s (bands at 36 k-points) to 11 s (bands at 85 k-points) on 16 vCPUs (AMD EPYC), summing to 28 s.", "Together these used 90 vCPU-minutes."]}}